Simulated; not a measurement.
{"formula": "HfRu2Al10", "space_group": "Cmcm", "property": "Bader charges", "method": {"name": "r²SCAN, with Bader's analysis of the density", "program": "our DFT code", "known_error": "In our tests on over 100 crystals, our DFT code's and VASP's mean charges of an element differed by 0.01 e in the median, and by about 0.3 e at most, in perchlorates, where our DFT code's match a calculation with all the electrons."}, "notes": ["Sites are numbered by element in the order of the structure's list, and are given only where an element's atoms differ by 0.05 e or more.", "A Bader charge is not an oxidation state: in a salt it's usually smaller, and in an alloy it also counts how the atoms share the space.", "Our own script averages the atoms' charges, and gives any maximum of the density on a bond between two like atoms of a non-metal or metalloid to those atoms.", "Electrons between the atoms, as in an electride, count as an atom's unless the density has a maximum there.", "The values leave out spin–orbit coupling."], "values": {"mean_charges_e": {"Hf": 1.38, "Ru": -5.86, "Al": 1.03}, "charges_of_unlike_sites_e": {"Al1": 1.42, "Al2": 0.88, "Al3": 1.02, "Al4": 0.77, "Al5": 1.07}, "mean_basin_volumes_Å3": {"Hf": 16.7, "Ru": 38.4, "Al": 10.8}}, "structure": {"cell": {"a": 8.918, "b": 10.069, "c": 8.99}, "sites": [["Hf", "4c", 0, 0.1325, 0.25], ["Ru", "8d", 0.25, 0.25, 0], ["Al", "8e", 0.2246, 0, 0], ["Al", "8f", 0, 0.1459, 0.5984], ["Al", "8f", 0, 0.3736, 0.0461], ["Al", "8g", 0.1514, 0.6313, 0.25], ["Al", "8g", 0.2198, 0.3651, 0.25]], "relaxed_in": "r²SCAN", "starting_structure": "a calculated one from the Alexandria database"}, "ground_state": {"method": "r²SCAN", "program": "our DFT code", "energy_above_hull_meV_per_atom": 30, "magnetic_order": "none"}, "run_times": {"this_property": ["Our DFT code, r²SCAN single point with Bader charges (26 atoms, 240 k-points): 38 s on 16 vCPUs (AMD EPYC)."]}}